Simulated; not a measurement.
{"title": "A matched pair for the selective deposition of HfO₂: Hf(NMe₂)₄, with butanal as the inhibitor, on Pt(111) and on HfO₂", "precursor": "Hf(NMe₂)₄ [tetrakis(dimethylamido)hafnium]", "inhibitor": "butanal", "co-reactant": "H₂O [water]", "series": ["Selective deposition: Hf(NMe₂)₄ [tetrakis(dimethylamido)hafnium], after butanal, on two surfaces. The first is each member in turn, and the second is amorphous HfO₂ with 6.7 OH per nm²", "Selective deposition: Hf(NMe₂)₄ [tetrakis(dimethylamido)hafnium], after each inhibitor, on two surfaces. The first is bare Pt(111), and the second is amorphous HfO₂ with 6.7 OH per nm²"], "method": "Plane-wave PAW DFT, on periodic slabs. Learned potentials quenched any glass and proposed the poses and paths, and r²SCAN+rVV10 refined the lowest, so it gives the structures, bond lengths and charges. The other functionals' energies are single points on those structures, with hybrids only where the slab has a gap. A lower pose or path may exist, and only a few sorts of first reaction were searched. On a layer those were up to three sorts at what is left of the surface, and one attack on the inhibitor.", "known_errors": "Such calculations failed our test of whether they predict a measured selectivity. A kinetic rule, which we fixed beforehand, turned their energies into a call of growth on one surface, on the other, or with no selectivity. It was right for 22 of 50 published cases (44%), where always saying “no selectivity” is right for 25. Of the 25 selective cases it got 6 and had 3 backwards, and it called 9 of the other 25 selective. Where all the functionals agreed it was right for 19 of 38. On 24 further cases it got 11, as does that same guess. This tests the slabs, the energies and that rule together, and says nothing of any one energy's accuracy. The simpler comparisons of rates that are given here weren't tested themselves, and neither they nor the methods' agreement should be read as a forecast of whether or where a film grows. Each surface is one small, ideal patch, which is taken to stay as it is. A rate is that of the most reactive site that was found, however scarce, so a face with few such sites can seem as reactive as one with many. Steps, grain boundaries, dirt, later reactions, the precursor's decomposition in the gas and the growth of nuclei are left out, so a ratio of first steps' rates isn't a film's selectivity. This method's transition states missed our check against measurements: r²SCAN+rVV10 put 18 of 19, mostly of small molecules on silicon and metals, lower against the gas than experiments do, and was off by 0.38 eV on average (76% of their mean size, or 3.7 decades in a rate at 250 °C), and rev-vdW-DF2 by 0.30 eV (59%). A second check judged r²SCAN+rVV10's mean errors by pass marks that we fixed beforehand. Its measurements are mostly of small molecules, and its desorptions mostly of weakly bound ones, near 200 K. The 55 free-energy barriers to desorption from metals were 22% off, mostly too high, which passes, but is no better than guessing one value for all (rev-vdW-DF2 was 30% off, mostly too low, and misses). Without Au and Ag r²SCAN+rVV10's error is 32%, which would miss. The 31 on bare oxides and graphite were 18% off, which passes (rev-vdW-DF2 was 29% off, and misses). The 20 prefactors of desorption were 1.5 decades off, mostly too high, which only just passes, but is no better than guessing one value for all. The 16 free-energy barriers to a first reaction on metals were 26% off, mostly too low, which misses (rev-vdW-DF2 was 26% off, mostly too low, and misses). The 14 free-energy barriers to a layer's decomposition on metals were 51% off, mostly too high, which misses, and is no better than guessing one value for all (rev-vdW-DF2 was 50% off, and misses). The worst was four times too high, in a perfect layer that left its fragments no free site, and 3 more layers gave no value. The 10 chances that a precursor reacts at a collision were 4.2 decades off, too high in 8, which misses, and is no better than guessing one value for all (rev-vdW-DF2 was 4.0 decades off, too high in 8, and misses). About half of those references are our estimates from the dose that saturates a face, whereas the calculation is for its best site. The 12 chances that H₂ or CH₄ reacts at a collision with a metal were 1.6 decades off, too high in 12, which passes (rev-vdW-DF2 was 1.0 decades off, too high in 10, and passes). The 43 full layers' densities were 27% off, which misses. On metals the outcome was right for 42 of 43 molecules that react on heating, and 18 of 27 that leave whole, which misses. Another 5 of its slowest cases hadn't ended. No rate was checked for a precursor of Mo, Ru or Hf, on a native oxide, or for any precursor on a layer.", "definitions": "Energies are electronic ones, in eV, with no zero-point term. A binding energy, a top and a reaction energy count from the surface and the molecule apart, and are negative where they lie lower. A reaction's top is its highest saddle, or what stands in for one, and its products may lie higher still. Its barrier is that top above the whole molecule's bound state, as it's given. No barrier was searched between that state and the gas or a path's start, so the desorption barrier is taken as the binding's size. A reaction's values are those of the site where its path was followed, and its product may lie lower at another. A table of the fastest reaction's rates takes each method's own fastest at each temperature. But on a layer each reaction's way in from the gas was followed too, and gives the top where it's the harder step. A layer's loss counts from the intact layer, with any co-reactant apart. It's that of one of the better-held molecules, so a weaker one may go sooner, and the last ones later. A method that has no value for it is given r²SCAN+rVV10's in the fates. Those and the uptakes are a freshly dosed layer's, before any co-reactant. A star marks what is bound to the surface, and ·H a molecule or ligand that has taken up a hydrogen.", "rates": {"about": "Rates are by transition-state theory, from each named method's energies on r²SCAN+rVV10's structures, with a value for each temperature. The spread is the range of the methods' logarithms. rev-vdW-DF2 and optB88-vdW are close kin, so their agreement shows little. Gases are ideal, with their translation, rigid rotation, symmetry number and spin. Calculated vibrations are r²SCAN+rVV10's harmonic ones, of the whole molecule and of the surface's light atoms that it engages. A small imaginary one counts as real, and any under 50 cm⁻¹ is raised to that. Estimated vibrations come from a rule of ours, which turns a gas's rigid motions into soft vibrations and is fitted to calculated ones, so their prefactors are only typical ones. On 919 calculated states, most of them outside that fit, it misses the free energy's thermal part by 12% on average (about 13-fold in a rate at 280 °C), and by far more with bulky ligands, so it's shifted to match a like calculated state where there is one. For a bulky precursor that is bonded or reacting on an insulator's layer, that shift instead comes from fits of ours to how tightly its structure is held, made on about 4,000 calculated states. With each face left out in turn, they miss those states' thermal part by 5% on average (about threefold in a rate at 250 °C). They're less sure in the most crowded states, and at a top that is no saddle. On a conductor's layer the same fits are used, and are less sure, since they were made on insulators. They're corrected there by half of their mean miss on the clean face, for that precursor or else for others. Every site is taken to cover 0.2 nm², to match the calculated one, to ignore its neighbours and to trap each molecule that strikes it while it's empty. Desorption follows from that by detailed balance. “At once” marks a constant over kT/h, about 10¹³ s⁻¹, where this theory fails and no spread is given. A reaction's rate is how fast an unreacted site is converted for good, if that were its only reaction. A product can fall back until its by-product leaves, or until a further step uses it up, which is assumed to take a second. Only the time that a site spends unreacted is counted, so a rate can exceed that step's. A layer's group that leaves as a molecule counts as lost only once it's in the gas. An H atom that splits off an arriving molecule on a metal is assumed not to return. The rate includes the wait for a molecule, so it can't exceed the collisions, and methods that all reach that limit may still differ on the barrier. Tunnelling, other conformers and a weakly bound molecule's free gliding are left out, so the spread isn't the whole error. These are single steps on an ideal face, and not rates of growth.", "celsius": [150, 250, 350], "pressures_Pa": {"precursor": 10, "inhibitor": 100, "co-reactant": 100}}, "surfaces": {"Pt(111)": {"is": "bare Pt(111)", "work_function_eV": {"r²SCAN+rVV10": 5.82}}, "HfO₂": {"is": "amorphous HfO₂ with 6.7 OH per nm²", "note": "This is one patch of 1.2 nm² of one glass, whose sites differ from each other and from other patches'.", "slab's_band_edges_from_the_vacuum_eV": {"r²SCAN+rVV10": {"highest_filled": -5.69, "lowest_empty": -1.4}, "HSE06-D3(BJ)": {"highest_filled": -6.39, "lowest_empty": -1.07}}}}, "precursor_on_the_clean_surfaces": {"Pt(111)": {"cell": "1.07 nm², 64 atoms before the gas, 3×3 k-points and 570 eV", "doubts": ["Some of these results are doubtful; see the notes after them."], "whole_molecule": {"held_by": "4 bonds between its Hf and the face's Pt and 2 bonds between its N and the face's Pt", "shortest_distances_Å": {"its Hf to the face's Pt": 2.8, "its N to the face's Pt": 2.09}, "its_most_stretched_bond": "Hf–N, by 15%", "bader_charge_of_the_bound_molecule_e": 0.65, "binding_energy_eV": {"r²SCAN+rVV10": -4.27, "rev-vdW-DF2": -3.48, "optB88-vdW": -3.66, "spread": "0.79 eV (19%)"}, "vibrations": "calculated", "desorption": {"log10_rate_constant_per_second": {"r²SCAN+rVV10": [-26.0, -16.5, -10.0], "rev-vdW-DF2": [-16.6, -8.9, -3.7], "optB88-vdW": [-18.7, -10.6, -5.1], "spread": [9.4, 7.6, 6.3]}}}, "fastest_reaction_by_r²SCAN+rVV10_at_250_C": {"equation": "Hf(NMe₂)₄ → C₈H₂₃HfN₄* + H*, by C–H scission", "doubts": ["Some of these results are doubtful; see the notes after them."], "sort": "scission of one of its C–H bonds", "lengths_at_its_top_Å": {"C–H, parting": 1.72}, "bader_charge_of_the_gas's_atoms_at_its_end_e": 0.57, "barrier_eV": {"r²SCAN+rVV10": 0.75, "rev-vdW-DF2": 0.72, "optB88-vdW": 0.75, "spread": "0.03 eV (4%)"}, "reaction_energy_eV": {"r²SCAN+rVV10": -4.41, "rev-vdW-DF2": -3.47, "optB88-vdW": -3.49, "spread": "0.94 eV (21%)"}, "vibrations": "calculated", "notes_on_the_results": {"doubts": ["By r²SCAN+rVV10 at 250 °C its H could return within a second, so its rate holds only if that H is carried off.", "Its reaction energy is that of a lower form of the product, to which no way was calculated."]}}, "log10_rate_of_the_fastest_reaction_per_site_per_second": {"r²SCAN+rVV10": [4.1, 4.1, 4.0], "rev-vdW-DF2": [4.1, 4.1, 4.0], "optB88-vdW": [4.1, 4.1, 4.0], "spread": [0.0, 0.0, 0.0]}, "other_reactions": [{"equation": "Hf(NMe₂)₄ → Hf(NMe₂)₃* + NMe₂*", "doubts": ["Some of these results are doubtful; see the notes after them."], "r²SCAN+rVV10": {"reaction_energy_eV": -3.76}, "notes_on_the_results": {"doubts": ["At 250 °C its product mostly falls back.", "One of its bonds parts where no saddle was located, so its saddle is that of another stage.", "On its path the molecule comes near its periodic image, so the values include that contact.", "Its reaction energy is that of a lower form of the product, to which no way was calculated."]}}], "notes_on_the_results": {"doubts": ["The program warned of the electronic state or energy of the bound molecule (unconfirmed nonmagnetic state)."]}}, "HfO₂": {"cell": "1.19 nm², 105 atoms before the gas, 1×1 k-points and 540 eV", "doubts": ["Some of these results are doubtful; see the notes after them."], "whole_molecule": {"held_by": "1 bond between its Hf and the face's O, 1 bond between its N and the face's Hf and 1 hydrogen bond between its N and the face's H", "shortest_distances_Å": {"its Hf to the face's O": 2.13, "its N to the face's Hf": 2.33, "its N to the face's H": 1.88}, "its_most_stretched_bond": "Hf–N, by 11%", "bader_charge_of_the_bound_molecule_e": 0.07, "binding_energy_eV": {"r²SCAN+rVV10": -2.19, "rev-vdW-DF2": -1.83, "optB88-vdW": -2.14, "HSE06-D3(BJ)": -2.18, "ωB97M-V": -2.24, "spread": "0.41 eV (19%)"}, "vibrations": "calculated", "desorption": {"log10_rate_constant_per_second": {"r²SCAN+rVV10": [-2.5, 2.2, 5.5], "rev-vdW-DF2": [1.7, 5.7, 8.3], "optB88-vdW": [-1.9, 2.7, 5.9], "HSE06-D3(BJ)": [-2.4, 5.5], "ωB97M-V": [-3.2, 1.7, 5.0]}}}, "fastest_reaction_by_r²SCAN+rVV10_at_250_C": {"equation": "O–H* + Hf(NMe₂)₄ → O–Hf(NMe₂)₃* + HNMe₂", "doubts": ["Some of these results are doubtful; see the notes after them."], "sort": "exchange of its NMe₂ with the face's O–H", "lengths_at_its_top_Å": {"O–H, parting": 1.1, "H–N, forming": 1.5, "Hf–O, forming": 2.56}, "barrier_eV": {"r²SCAN+rVV10": 0.13, "rev-vdW-DF2": 0.16, "optB88-vdW": 0.12, "HSE06-D3(BJ)": 0.13, "ωB97M-V": 0.11, "spread": "0.05 eV (38%)"}, "desorption_barrier_of_the_by_product_eV": {"r²SCAN+rVV10": 1.08, "rev-vdW-DF2": 0.94, "optB88-vdW": 1.08, "HSE06-D3(BJ)": 0.92, "ωB97M-V": 1.17, "spread": "0.25 eV (23%)"}, "vibrations": "calculated and estimated", "notes_on_the_results": {"doubts": ["Another proposed path, which might be lower, came to nothing in DFT."]}}, "log10_rate_of_the_fastest_reaction_per_site_per_second": {"r²SCAN+rVV10": [4.1, 4.1, 4.0], "rev-vdW-DF2": [4.1, 4.1, 3.9], "optB88-vdW": [4.1, 4.1, 4.0], "HSE06-D3(BJ)": [4.1, 4.1, 4.0], "ωB97M-V": [4.1, 4.1, 4.0], "spread": [0.0, 0.0, 0.1]}, "other_reactions": [{"equation": "Hf(NMe₂)₄ → HfC₈H₂₄N₄(H)*, with what it took from the face in brackets", "no_result": "DFT followed it, but its top, its product or its rate was unsound, so its values are left out. As calculated it wasn't clearly faster than those that are given, though it might be."}, {"equation": "Hf(NMe₂)₄ → Hf(NMe₂)₃* + NMe₂*", "no_result": "DFT followed it, but its top, its product or its rate was unsound, so its values are left out. As calculated it wasn't clearly faster than those that are given, though it might be."}], "notes_on_the_results": {"doubts": ["The face has rearranged under the bound molecule, in that 1 of its Hf–O bonds parted. The binding includes that, and no barrier to it was searched for."]}}}, "inhibitor_on_the_clean_surfaces": {"Pt(111)": {"cell": "1.07 nm², 64 atoms before the gas, 3×3 k-points and 570 eV", "doubts": ["Some of these results are doubtful; see the notes after them."], "whole_molecule": {"held_by": "1 bond between its O and the face's Pt and 1 bond between its C and the face's Pt", "shortest_distances_Å": {"its O to the face's Pt": 2.03, "its C to the face's Pt": 2.16}, "its_most_stretched_bond": "C–O, by 11%", "bader_charge_of_the_bound_molecule_e": -0.2, "binding_energy_eV": {"r²SCAN+rVV10": -0.95, "rev-vdW-DF2": -0.64, "optB88-vdW": -0.68, "spread": "0.31 eV (33%)"}, "vibrations": "calculated", "desorption": {"log10_prefactor_per_second_at_250_C": 18.3, "log10_rate_constant_per_second": {"r²SCAN+rVV10": [7.5, 9.6, 11.0], "rev-vdW-DF2": [11.2, 12.6, "at once"], "optB88-vdW": [10.7, 12.2, "at once"], "spread": [3.7, 3.0, null]}}}, "fastest_reaction_by_r²SCAN+rVV10_at_250_C": {"equation": "butanal → C₄H₇O* + H*, by C–H scission", "sort": "scission of one of its C–H bonds", "lengths_at_its_top_Å": {"C–H, parting": 1.19}, "bader_charge_of_the_gas's_atoms_at_its_end_e": 0.0, "barrier_eV": {"r²SCAN+rVV10": 0.12, "rev-vdW-DF2": 0.11, "optB88-vdW": 0.15, "spread": "0.04 eV (33%)"}, "top_eV": {"r²SCAN+rVV10": -0.83, "rev-vdW-DF2": -0.53, "optB88-vdW": -0.54, "spread": "0.30 eV (36%)"}, "reaction_energy_eV": {"r²SCAN+rVV10": -1.82, "rev-vdW-DF2": -1.45, "optB88-vdW": -1.47, "spread": "0.37 eV (20%)"}, "vibrations": "calculated", "log10_prefactor_per_second_at_250_C": 12.5}, "log10_rate_of_the_fastest_reaction_per_site_per_second": {"r²SCAN+rVV10": [5.5, 5.4, 5.3], "rev-vdW-DF2": [5.3, 4.6, 3.8], "optB88-vdW": [5.4, 4.6, 3.8], "spread": [0.2, 0.8, 1.5]}, "notes_on_the_results": {"doubts": ["The program warned of the electronic state or energy of the bound molecule (unconfirmed nonmagnetic state)."]}}, "HfO₂": {"cell": "1.19 nm², 105 atoms before the gas, 1×1 k-points and 540 eV", "whole_molecule": {"held_by": "1 bond between its O and the face's Hf", "shortest_distances_Å": {"its O to the face's Hf": 2.38}, "bader_charge_of_the_bound_molecule_e": 0.0, "binding_energy_eV": {"r²SCAN+rVV10": -1.22, "rev-vdW-DF2": -1.01, "optB88-vdW": -1.24, "HSE06-D3(BJ)": -1.23, "ωB97M-V": -1.28, "spread": "0.27 eV (22%)"}, "vibrations": "calculated", "desorption": {"log10_prefactor_per_second_at_250_C": 17.8, "log10_rate_constant_per_second": {"r²SCAN+rVV10": [4.5, 7.1, 8.8], "rev-vdW-DF2": [7.0, 9.1, 10.5], "optB88-vdW": [4.4, 7.0, 8.7], "HSE06-D3(BJ)": [4.5, 7.0, 8.7], "ωB97M-V": [3.9, 6.5, 8.3], "spread": [3.1, 2.6, 2.2]}}}, "fastest_reaction_by_r²SCAN+rVV10_at_250_C": {"equation": "butanal → C₄H₇O* + H*, as an enolate", "doubts": ["Some of these results are doubtful; see the notes after them."], "sort": "loss of a proton from the carbon next to its C=O", "lengths_at_its_top_Å": {"C–H, parting": 1.37, "H–O, forming": 1.28, "O–Hf, forming": 2.19}, "bader_charge_of_the_gas's_atoms_at_its_end_e": -0.1, "barrier_eV": {"r²SCAN+rVV10": 0.86, "rev-vdW-DF2": 0.85, "optB88-vdW": 0.95, "HSE06-D3(BJ)": 0.96, "ωB97M-V": 1.2, "spread": "0.35 eV (41%)"}, "top_eV": {"r²SCAN+rVV10": -0.36, "rev-vdW-DF2": -0.16, "optB88-vdW": -0.28, "HSE06-D3(BJ)": -0.27, "ωB97M-V": -0.08, "spread": "0.28 eV (78%)"}, "reaction_energy_eV": {"r²SCAN+rVV10": -0.99, "rev-vdW-DF2": -0.76, "optB88-vdW": -0.91, "HSE06-D3(BJ)": -1.02, "ωB97M-V": -0.86, "spread": "0.26 eV (26%)"}, "vibrations": "calculated", "log10_prefactor_per_second_at_250_C": 12.6, "notes_on_the_results": {"doubts": ["By r²SCAN+rVV10 at 250 °C its product mostly falls back, so its rate rests on the assumed further step, and would be higher if that is quicker.", "Its reaction energy is that of a lower form of the product, to which no way was calculated."]}}, "log10_rate_of_the_fastest_reaction_per_site_per_second": {"r²SCAN+rVV10": [-5.0], "rev-vdW-DF2": [-4.0, -5.7, -6.8], "optB88-vdW": [-3.4, -4.3, -5.6], "HSE06-D3(BJ)": [-2.0, -3.2, -4.7], "ωB97M-V": [-4.2, -4.6, -5.8]}, "other_reactions": [{"equation": "butanal → butanal*, bound by its C and its O", "r²SCAN+rVV10": {"reaction_energy_eV": -0.92}, "notes_on_the_results": {"doubts": ["At 250 °C its product mostly falls back."]}}, {"equation": "O–H* + butanal → O–(butanal·H)*", "r²SCAN+rVV10": {"reaction_energy_eV": -0.75}, "notes_on_the_results": {"doubts": ["At 250 °C its product mostly falls back.", "A neighbouring proton served, and at the path's end its group hasn't got the reacting group's own in return."]}}]}}, "inhibitor_layers": {"Pt(111)": {"form": "a layer of C₄H₇O from butanal, held by C–Pt and O–Pt bonds (butanal → C₄H₇O* + ½ H₂)", "molecules_in_the_cell": 9, "molecules_per_nm2": 5.4, "height_Å": 6.3, "bonds_to_the_face": {"C–Pt": {"for_each_molecule": 1.0, "mean_Å": 1.96}, "O–Pt": {"for_each_molecule": 0.4, "mean_Å": 2.26}}, "share_of_the_face_hidden_from_above": 0.99, "widest_opening_from_above_Å": 0.4, "widest_opening_with_one_missing_Å": 3.1, "energy_of_adding_the_first_eV": {"r²SCAN+rVV10": -1.48, "rev-vdW-DF2": -1.18, "optB88-vdW": -1.22, "spread": "0.30 eV (20%)"}, "loss_by_heat": {"equation": "C₄H₇O* → C₄H₆O + H*", "doubts": ["Some of these results are doubtful; see the notes after them."], "top_eV": {"r²SCAN+rVV10": 1.03, "rev-vdW-DF2": 1.04, "optB88-vdW": 1.14, "spread": "0.11 eV (11%)"}, "note": "In r²SCAN+rVV10 its top is crossed far faster than this, and the rate is set by the escape of what leaves.", "reaction_energy_with_the_by_product_adsorbed_eV": {"r²SCAN+rVV10": 0.29, "rev-vdW-DF2": 0.38, "optB88-vdW": 0.47, "spread": "0.18 eV (62%)"}, "reaction_energy_with_the_by_product_in_the_gas_eV": {"r²SCAN+rVV10": 2.21, "rev-vdW-DF2": 1.92, "optB88-vdW": 2.08, "spread": "0.29 eV (13%)"}, "vibrations": "calculated", "log10_rate_per_molecule_per_second": {"r²SCAN+rVV10": [-4.7, -0.2, 2.8], "rev-vdW-DF2": [-1.2, 2.6, 5.0], "optB88-vdW": [-3.2, 1.1, 3.8], "spread": [2.8, 2.2]}, "notes_on_the_results": {"doubts": ["The layer is crowded, in that its weakest molecule gains 0.7 eV less than a lone one in r²SCAN+rVV10. Any one molecule's loss can relieve that, so a fast loss may only thin the layer."]}}, "loss_by_H₂O": {"equation": "C₄H₇O* + H₂O → butanal + OH*", "doubts": ["Some of these results are doubtful; see the notes after them."], "top_eV": {"r²SCAN+rVV10": 1.52, "rev-vdW-DF2": 1.62, "optB88-vdW": 1.61, "spread": "0.10 eV (7%)"}, "reaction_energy_with_the_by_product_in_the_gas_eV": {"r²SCAN+rVV10": 2.15, "rev-vdW-DF2": 1.99, "optB88-vdW": 2.13, "spread": "0.16 eV (7%)"}, "vibrations": "calculated", "notes_on_the_results": {"doubts": ["A stretch of its way has no located saddle, and a higher one may lie there.", "The layer is crowded, in that its weakest molecule gains 0.7 eV less than a lone one in r²SCAN+rVV10. Any one molecule's loss can relieve that, so a fast loss may only thin the layer."]}}}, "HfO₂": {"no_layer": "No layer was built, since by r²SCAN+rVV10 the whole molecule leaves within a second even at 100 °C, and no reaction that was found would leave a lasting product within an hour at 1 kPa and up to 400 °C."}}, "precursor_on_a_full_layer": {"Pt(111)": {"note": "These take the layer as given, though r²SCAN+rVV10 doesn't show it to stay at 350 °C.", "cell": "1.67 nm², with 208 atoms in the slab and its layer, 2×2 k-points and a cutoff of 570 eV", "whole_molecule": {"held_by": "no bond or hydrogen bond, going by distances", "shortest_distances_Å": {"its Hf to an inhibitor's H": 3.37}, "height_of_its_Hf_above_the_undisturbed_layer's_highest_heavy_atom_Å": 3.7, "bader_charge_of_the_bound_molecule_e": 0.02, "binding_energy_eV": {"r²SCAN+rVV10": -0.63, "rev-vdW-DF2": -0.53, "optB88-vdW": -0.81, "spread": "0.28 eV (44%)"}, "vibrations": "estimated", "desorption": {"log10_rate_constant_per_second": {"r²SCAN+rVV10": [12.9, "at once", "at once"], "rev-vdW-DF2": ["at once", "at once", "at once"], "optB88-vdW": [10.8, 12.4, "at once"]}}}, "fastest_reaction_by_r²SCAN+rVV10_at_250_C": {"equation": "Hf(NMe₂)₄ → C₈H₂₃HfN₄* + H*, by C–H scission", "doubts": ["Some of these results are doubtful; see the notes after them."], "sort": "scission of one of its C–H bonds", "lengths_at_its_top_Å": {"C–H, parting": 1.79}, "barrier_eV": {"r²SCAN+rVV10": 1.55, "rev-vdW-DF2": 1.94, "optB88-vdW": 1.91, "spread": "0.39 eV (25%)"}, "top_eV": {"r²SCAN+rVV10": 0.92, "rev-vdW-DF2": 1.41, "optB88-vdW": 1.09, "spread": "0.49 eV (53%)"}, "reaction_energy_eV": {"r²SCAN+rVV10": 0.42, "rev-vdW-DF2": 0.89, "optB88-vdW": 0.57, "spread": "0.47 eV (112%)"}, "vibrations": "estimated", "log10_prefactor_per_second_at_250_C": 10.2, "notes_on_the_results": {"doubts": ["By r²SCAN+rVV10 at 250 °C its H could return within a second, so its rate holds only if that H is carried off.", "Its saddle wasn't followed down to the reactants and the products.", "Its product has a HfC₈H₂₃N₄ with no bond to the face or the layer. Whether that would stay wasn't calculated.", "The search met a form of the layer that lies 0.19 eV below the one that it was given, and its energies count from that.", "The search moved inhibitors by up to 2.1 Å across the face, and the energies include that. No barrier to those moves was calculated, so the layer may block more than this shows."]}}, "log10_rate_of_the_fastest_reaction_per_site_per_second": {"r²SCAN+rVV10": [-15.3, -13.3, -12.0], "rev-vdW-DF2": [-21.1, -18.0, -15.9], "optB88-vdW": [-17.3, -15.0, -13.4], "spread": [5.8, 4.7, 3.9]}, "notes_on_the_results": {"doubts": ["The search met a form of the layer that lies 0.19 eV below the one that it was given, and its energies count from that."]}}}, "precursor_on_a_layer_with_one_molecule_missing": {"Pt(111)": {"note": "These take the layer as given, though r²SCAN+rVV10 doesn't show it to stay at 350 °C.", "cell": "1.67 nm², with 196 atoms in the slab and its layer, 2×2 k-points and a cutoff of 570 eV", "whole_molecule": {"held_by": "no bond or hydrogen bond, going by distances", "shortest_distances_Å": {"its N to an inhibitor's H": 2.43}, "height_of_its_Hf_above_the_undisturbed_layer's_highest_heavy_atom_Å": 1.7, "bader_charge_of_the_bound_molecule_e": 0.03, "binding_energy_eV": {"r²SCAN+rVV10": -0.79, "rev-vdW-DF2": -0.54, "optB88-vdW": -0.93, "spread": "0.39 eV (49%)"}, "vibrations": "estimated", "desorption": {"log10_prefactor_per_second_at_250_C": 19.1, "log10_rate_constant_per_second": {"r²SCAN+rVV10": [11.0, 12.5, "at once"], "rev-vdW-DF2": ["at once", "at once", "at once"], "optB88-vdW": [9.3, 11.2, 12.5]}}}, "fastest_reaction_by_r²SCAN+rVV10_at_250_C": {"equation": "Hf(NMe₂)₄ → C₈H₂₃HfN₄* + H*, by C–H scission", "doubts": ["Some of these results are doubtful; see the notes after them."], "sort": "scission of one of its C–H bonds", "lengths_at_its_top_Å": {"C–H, parting": 1.63}, "barrier_eV": {"r²SCAN+rVV10": 0.91, "rev-vdW-DF2": 1.01, "optB88-vdW": 1.01, "spread": "0.10 eV (11%)"}, "top_eV": {"r²SCAN+rVV10": 0.12, "rev-vdW-DF2": 0.47, "optB88-vdW": 0.08, "spread": "0.39 eV (325%)"}, "reaction_energy_eV": {"r²SCAN+rVV10": -0.36, "rev-vdW-DF2": -0.05, "optB88-vdW": -0.47, "spread": "0.42 eV (117%)"}, "vibrations": "estimated", "log10_prefactor_per_second_at_250_C": 10.0, "notes_on_the_results": {"doubts": ["By r²SCAN+rVV10 at 250 °C its H could return within a second, so its rate holds only if that H is carried off.", "Its product has a HfC₈H₂₃N₄ with no bond to the face or the layer. Whether that would stay wasn't calculated.", "The search met a form of the layer that lies 0.35 eV below the one that it was given, and its energies count from that."]}}, "log10_rate_of_the_fastest_reaction_per_site_per_second": {"r²SCAN+rVV10": [-5.9, -5.8, -5.7], "rev-vdW-DF2": [-10.1, -9.2, -8.5], "optB88-vdW": [-5.5, -5.5, -5.4], "spread": [4.6, 3.7, 3.1]}, "notes_on_the_results": {"doubts": ["The search met a form of the layer that lies 0.35 eV below the one that it was given, and its energies count from that."]}}}, "comparison": {"about": "These are calculated steps on ideal slabs, and no forecast of whether or where a film grows, even where the methods agree. A rule that we built on such steps called 22 of 50 published cases of selective deposition rightly (44%), where always saying “no selectivity” gets 25. What follows comes from the same states as the rates above. The precursor's uptake is how often an empty site gains it for at least a second. Where the bound molecule stays that long, every collision is assumed to count, less any that a calculated saddle before that state turns back. Otherwise it's the collisions times the chance of its likeliest reaction that leaves its central atom there. It has a range where a product can fall back or carry that atom off, or where the whole molecule, if it ignored its neighbours, would fill most sites but leaves within a second, as the further step that uses that state up takes a second or no time. Where r²SCAN+rVV10 has a by-product leave within that second, its calculated exit is the further step, and gives no range. By our own criterion the inhibitor stays where a lone molecule takes the layer's form within 100 s at 100 Pa, and then can't return to the gas within a second. A form that loses an H to a metal, or an acidic one to a bare metallic nitride's N or a metal's adsorbed O (whose hop to the metal is assumed), stays instead unless it's over 0.2 eV uphill in free energy, with that H adsorbed or gone as H₂ at 0.1 Pa, and always where we lack the H's energy. The layer is then taken to be complete, unless heat removes one of its molecules, or takes one over the top of a scission on a metal (other than a β hydrogen's), within a second, which may only thin it, and the precursor then has no rate. Nor has it where a form that wouldn't last crosses such a top, or loses one of two fragments other than H, sooner than it returns to the gas. Otherwise, where no form stays the surface is taken to be clean, though a few molecules may still break there, and where only another form does, whose layer wasn't calculated, the precursor has no rate. A layer is full by our own cut-off on what a further molecule gains, and a missing molecule's site is as it was before the inhibitor came. Further bonds, cross-links and reactions of a molecule's leftover ligands are left out, and only a few sorts of loss were searched. A form that has given off a by-product is assumed not to return, though on a hydroxylated oxide it might, by taking a neighbouring OH's proton.", "the_inhibitor's_fate": {"Pt(111)": {"r²SCAN+rVV10": ["stays", "stays", "thins or decomposes"], "rev-vdW-DF2": ["stays", "thins or decomposes", "thins or decomposes"], "optB88-vdW": ["stays", "thins or decomposes", "thins or decomposes"]}, "HfO₂": {"r²SCAN+rVV10": ["doesn't stay", "doesn't stay", "doesn't stay"], "rev-vdW-DF2": ["doesn't stay", "doesn't stay", "doesn't stay"], "optB88-vdW": ["doesn't stay", "doesn't stay", "doesn't stay"], "HSE06-D3(BJ)": ["doesn't stay", "doesn't stay", "doesn't stay"], "ωB97M-V": ["doesn't stay", "doesn't stay", "doesn't stay"]}}, "log10_of_the_precursor's_uptake_on_Pt(111)_over_that_on_HfO₂": {"without the inhibitor": {"r²SCAN+rVV10": [0.0, 0.0, 0.0], "rev-vdW-DF2": [0.0, 0.0, 0.2], "optB88-vdW": [0.0, 0.0, 0.0], "spread": [0.0, 0.0, 0.2]}}, "at_250_C": {"the inhibitor": "By r²SCAN+rVV10, on Pt(111) the inhibitor stays, and on HfO₂ it doesn't stay. On Pt(111) the layer's form lasts only if the H that it loses is carried off. On Pt(111) heat removes a better-held molecule of the layer in about 10^0 s (C₄H₇O* → C₄H₆O + H*, +2.2 eV), which may only thin it, as it's crowded. What that leaves can differ from the calculated gap. On HfO₂ the inhibitor might stay by a reaction that was only partly calculated. By rev-vdW-DF2 and optB88-vdW, on Pt(111) it thins or decomposes.", "without the inhibitor": "By r²SCAN+rVV10, on Pt(111) the precursor binds by 4.3 eV and stays, and is assumed to be taken up at every collision, which is an upper limit, as any barrier on its way in is left out. On HfO₂ the precursor is taken up by reacting (O–H* + Hf(NMe₂)₄ → O–Hf(NMe₂)₃* + HNMe₂), at about 10^4 s⁻¹. Its calculated uptake is within tenfold on the two by all 3 methods. It's over 1 s⁻¹ on both by all 3 methods."}}}